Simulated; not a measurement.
{"formula": "CaMgP2O7", "space_group": "P-1", "property": "point defect", "of": {"defect": "Cl on O's site", "site": ["O", "2i", 0.3743, 0.1023, 0.6575]}, "method": {"name": "r²SCAN supercell at one k-point, searched from several starting structures in PBEsol, corrected for its size, and set against HSE06's band edges", "program": "VASP 6.6.1, with our DFT code for the band edges and the permittivity, and pydefect 0.10.1 for the correction"}, "notes": ["The remaining notes are on the crystal's structure and ground state.", "The gap in r²SCAN is typically 20 to 30% too narrow, by our tests."], "caution": "Some of these results are doubtful; see the notes after them.", "values": {"host_band_gap_eV": 7.22, "stable_charges": [1, -1], "transition_levels": [{"charges": "+1/-1", "above_valence_band_eV": 4.49, "below_conduction_band_eV": 2.72}], "formation_energy_with_fermi_level_at_valence_band_top_eV": {"+1": -1.81, "0": 3.35, "-1": 7.18}, "formation_energy_with_fermi_level_in_mid_gap_eV": 1.8, "growth_for_these_energies": {"favours_the_defect": "most", "chemical_potentials_from_elements_at_0_K_eV": {"Cl": -1.56, "O": -3.23}, "in_equilibrium_with": ["elemental P", "solid Ca₂P₂O₇", "solid Mg₂P₂O₇ from the Materials Project", "solid MgP₂O₆ from the Materials Project", "solid Ca₂(PO₄)Cl from the Materials Project"]}}, "structure": {"cell": {"a": 6.437, "b": 6.531, "c": 6.622, "alpha": 66.14, "beta": 87.03, "gamma": 82.52}, "sites": [["Ca", "2i", 0.14, 0.2313, 0.3203], ["Mg", "2i", 0.3512, 0.4017, 0.7251], ["P", "2i", 0.142, 0.7307, 0.2493], ["P", "2i", 0.3709, 0.8615, 0.8276], ["O", "2i", 0.029, 0.3949, 0.7828], ["O", "2i", 0.066, 0.8838, 0.3631], ["O", "2i", 0.2195, 0.8947, 0.0169], ["O", "2i", 0.2716, 0.7066, 0.7534], ["O", "2i", 0.3283, 0.5542, 0.3646], ["O", "2i", 0.3743, 0.1023, 0.6575], ["O", "2i", 0.4158, 0.244, 0.063]], "relaxed_in": "r²SCAN", "starting_structure": "a guess, made by putting other elements into another crystal's structure, and relaxing or resizing it with learned potentials"}, "ground_state": {"method": "r²SCAN", "program": "our DFT code", "energy_above_hull_meV_per_atom": 0, "magnetic_order": "none"}, "notes_on_the_results": {"notes": ["Charges from +1 to −1 were calculated, in a supercell of 88 atoms whose images lie 9.5 Å apart. There, at one mean-value k-point, away from Γ, VASP relaxed 13 defect structures with PBEsol, and then, with r²SCAN, the best at each charge that the defect held. A relaxation stops, often at its first step in the second functional, once it is predicted to gain under 4 meV more in the first or 8 meV in the second, and that gain is counted. One that runs out of steps may have up to 50 meV left. The size correction (after Kumagai and Oba) uses a static permittivity of 6.8 to 10.7 by axis. Of three sites it is on the one that is lowest at a charge of +1, by 0.55 and 1.97 eV in PBEsol. Its other charges were started only there, and on another site its levels may differ. Of the seven sites that O has, only three were calculated.", "Aligned by the mean electrostatic potential, HSE06's valence-band top lies 0.85 eV below r²SCAN's, and its conduction-band bottom 0.29 eV above r²SCAN's, whose gap is 6.08 eV with the supercell's settings. Unless it is said below, a deep level stays put while those edges move, so its depth changes by that edge's shift.", "The level (+1/−1) takes more than one electron at once (negative U), and there the charge 0 lies 0.67 eV higher.", "At a charge of +1, it has 1 P at 2.02 Å and 1 Mg at 2.56 Å, where O had 1 P at 1.52 Å and 1 Mg at 2.16 Å, and lies 0.4 Å off the site. At a charge of −1, it has 1 Mg at 2.37 Å, 2 O at 2.78 to 2.89 Å and 2 Ca at 2.80 to 2.89 Å, where O had 1 P at 1.52 Å, 1 Mg at 2.16 Å, 1 Ca at 2.54 Å and 2 O at 2.57 to 2.79 Å (of which 1 P is now 3.19 Å away), and lies 0.4 Å off the site, and one P atom has moved 1.4 Å away from the defect's site.", "Cl₂ and O₂ are taken as no richer than at 1000 K and 1 bar, and all else is at 0 K. With the Fermi level less than 1.81 eV above the valence-band top, or less than 0.04 eV below the conduction-band bottom, its energy is below zero, so it would form until it had pushed the Fermi level back.", "Only the nearest neighbours are listed, so longer bonds may be left out. HSE06 often makes so wide a gap too narrow, by a few tenths of an eV or, in the widest, by over 2 eV, so levels may lie further from one edge or both than is given, and one just inside the true gap may be missed. The edges' error also passes into the formation energies of charged states, and of those with a shallow or localised carrier."], "on_the_method": {"known_error": "Twenty donors' levels were 0.15 eV from measured ones on average, but the seven deeper than 0.1 eV were 0.4 off and the worst 1.4; formation energies were 0.5 eV off for Schottky and Frenkel pairs, nearly all in halides, and a like calculation of neutral oxygen vacancies was 0.8 eV off."}}, "run_times": {"this_property": ["Our DFT code, r²SCAN single point (22 atoms, 48 k-points): 14 s on 4 vCPUs (AMD EPYC).", "Our DFT code, HSE06 single point with band energies (22 atoms, 3×3×3 k-mesh, bands at 1 k-point): 82 s on 16 vCPUs (AMD EPYC).", "Our DFT code, r²SCAN single point with band energies (22 atoms, 80 k-points, bands at 4 k-points): 12 s on 16 vCPUs (AMD EPYC).", "Our DFT code, r²SCAN DFPT Γ-point phonons, permittivity and Born charges with their ground state (22 atoms, 48 k-points, further k-points of its own for the field's response): 58 s on 16 vCPUs (AMD EPYC).", "pydefect, finite-size charge corrections, 12 runs: 2 to 3 s each on 4 vCPUs (AMD EPYC), summing to 28 s.", "Its runs, timed or not, include those on the perfect crystal, and any on an element, but not those behind its hull of competing phases."]}}